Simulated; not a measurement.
{"formula": "NbAs", "space_group": "I4_1md", "property": "vacancy", "of": {"defect": "As vacancy", "charge": 0}, "method": {"name": "r²SCAN supercell, relaxed in a fixed cell", "program": "our DFT code", "known_error": "In 25 pure metals the vacancy's energy was 0.3 eV from the measured one on average and up to 1.1 eV off; no alloy or metallic compound was checked, and of magnetic compounds only two oxides, whose O vacancies were 0.3 and 0.9 eV too high."}, "notes": ["It is in a supercell of 48 atoms that repeats every 9.8 Å.", "In the compound the chemical potential of As is at most its element's, and wherever it is lower, the vacancy costs less by as much."], "caution": "The crystal's structure or ground state is in some doubt; see the notes after the results.", "structure": {"cell": {"a": 3.458, "c": 11.763}, "sites": [["Nb", "4a", 0, 0, 0], ["As", "4a", 0, 0, 0.4178]], "relaxed_in": "r²SCAN", "starting_structure": "a measured one from the Crystallography Open Database"}, "values": {"formation_energy_with_its_atom_put_in_its_element_eV": 4.35, "the_same_with_no_atom_moved_eV": 4.44, "element_as": "black As (space group Cmce, not its usual form)", "change_of_net_moment_muB": 0.0}, "ground_state": {"method": "r²SCAN", "program": "our DFT code", "energy_above_hull_meV_per_atom": 0, "magnetic_order": "none"}, "notes_on_the_results": {"notes": ["Relaxing moves the nearest atoms: 6 Nb by under 0.01 Å on average.", "A learned potential (PET-OMat) gave DFT its first guess, and found no other low minimum by pushing the atoms around this vacancy.", "The remaining notes are on the crystal's structure and ground state.", "Only estimates put some other structures of this formula higher, so one may still be lower. They rest partly on a stored DFT result in ABINIT's r²SCAN, shifted by a fit to the scale of our DFT code's r²SCAN, and partly on a structure that a learned potential relaxed, and DFT didn't.", "The ground state's bands, in r²SCAN, touch or overlap only slightly, and that functional can close a real gap."]}, "run_times": {"this_property": ["The learned potential PET-OMat, relaxations of a supercell with a vacancy (47 atoms, 1 defect position): 17 s on 16 vCPUs (Intel Xeon).", "Our DFT code, r²SCAN relaxation in a fixed cell, 2 runs (3×3×3 k-mesh): 3.4 min (47 atoms, 4 steps) and 7.2 min (48 atoms, 3 steps) on 16 vCPUs (AMD EPYC).", "Our DFT code, r²SCAN single point, 5 runs: from 34 s (4 atoms, 2,304 k-points) to 7.9 min (47 atoms, 192 k-points) on 16 vCPUs, summing to 18 min.", "Our DFT code, r²SCAN single point (4 atoms, 324 k-points): 3 s on 4 vCPUs (AMD EPYC).", "Together these used 7.6 vCPU-hours.", "Its runs, timed or not, include those on the perfect crystal, but not any shared ones behind its element's energy."]}}